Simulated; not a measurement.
{"formula": "MgSn(PO4)2", "space_group": "C2/m", "property": "Seebeck coefficient against doping and temperature", "of": {"carriers": "holes"}, "method": {"name": "Boltzmann equation at a constant relaxation time, on HSE06's bands with spin–orbit coupling, as our own script fitted them to its levels and r²SCAN's", "program": "The DFT code and BoltzTraP2 26.3.1", "known_error": "In our only tests with gaps over 1 eV in r²SCAN, on three oxides and TiCoSb, whose gaps reach 2.2 eV, it fell short of all 14 measured coefficients, typically by a third."}, "notes": ["BoltzTraP2 interpolated the bands from 291 k-points that symmetry leaves distinct, and misses further points near the edges by about 1 meV.", "Each mass is that of one parabolic band with as many holes and the same conductivity or Seebeck coefficient.", "The values without an axis are for grains of all orientations side by side. In so low a symmetry the axes are the conductivity's principal ones, which are found anew at each doping and temperature.", "While one sign of carrier conducts, the coefficient depends on how the relaxation time changes with energy, and not on its length. The second set of values has scattering in proportion to the density of states, which in doped crystals missed measurements by more, nearly always falling short, and sometimes had the wrong sign.", "Doping only moves the Fermi level in the static crystal's bands, which is crude at 10²¹ per cm³. Phonon drag and polarons are left out, and whether the crystal can be so doped or so heated isn't calculated.", "The remaining notes are on the crystal's structure and ground state.", "The gap in r²SCAN is typically 20 to 30% too narrow, by our tests."], "caution": "Some of these results are doubtful; see the notes after them.", "values": {"net_doping_per_cm3": [1e+18, 1e+19, 1e+20, 1e+21], "seebeck_coefficient_microvolt_per_K": {"300 K": [683, 485, 291, 116], "600 K": [758, 560, 362, 168], "900 K": [790, 592, 393, 195]}, "seebeck_coefficient_with_scattering_by_density_of_states_microvolt_per_K": {"300 K": [611, 414, 225, 86], "600 K": [721, 523, 327, 149], "900 K": [771, 573, 375, 185]}, "seebeck_coefficient_by_axis_microvolt_per_K": {"best conducting": {"300 K": [692, 494, 300, 125], "600 K": [770, 572, 374, 180], "900 K": [802, 603, 405, 206]}, "second": {"300 K": [663, 465, 271, 100], "600 K": [734, 536, 338, 143], "900 K": [761, 563, 364, 164]}, "third": {"300 K": [674, 476, 279, 85], "600 K": [722, 524, 324, 119], "900 K": [746, 547, 348, 146]}}, "conductivity_over_relaxation_time_1e18_per_ohm_m_s": {"300 K": [0.011, 0.11, 1.1, 10], "600 K": [0.0094, 0.094, 0.93, 8.6], "900 K": [0.0081, 0.081, 0.8, 7.5]}, "conductivity_over_relaxation_time_by_axis_1e18_per_ohm_m_s": {"best conducting": {"300 K": [0.022, 0.22, 2.2, 21], "600 K": [0.02, 0.2, 2.0, 19], "900 K": [0.018, 0.18, 1.8, 17]}, "second": {"300 K": [0.0084, 0.084, 0.82, 6.4], "600 K": [0.0058, 0.058, 0.57, 4.9], "900 K": [0.0044, 0.044, 0.43, 3.8]}, "third": {"300 K": [0.0038, 0.038, 0.37, 2.9], "600 K": [0.0026, 0.026, 0.26, 2.0], "900 K": [0.0018, 0.018, 0.18, 1.5]}}, "fermi_level_below_the_valence_band_top_eV": {"300 K": [-0.14, -0.08, -0.01, 0.07], "600 K": [-0.34, -0.22, -0.1, 0.04], "900 K": [-0.55, -0.38, -0.19, 0.0]}, "conductivity_mass_in_electron_masses": {"300 K": [2.5, 2.5, 2.5, 2.8], "600 K": [3.0, 3.0, 3.0, 3.3], "900 K": [3.5, 3.5, 3.5, 3.8]}, "seebeck_mass_in_electron_masses": {"300 K": [4.3, 4.4, 4.4, 4.3], "600 K": [3.9, 3.9, 3.9, 3.6], "900 K": [3.3, 3.3, 3.3, 3.1]}, "highest_power_factor_over_relaxation_time_1e10_W_per_m_K2_s": {"300 K": 15, "600 K": 24, "900 K": 29}, "doping_at_that_power_factor_per_cm3": {"300 K": 6e+20, "600 K": 9e+20, "900 K": 1e+21}, "seebeck_coefficient_at_that_power_factor_microvolt_per_K": {"300 K": 156, "600 K": 180, "900 K": 195}, "gap_of_these_bands_eV": 4.94}, "structure": {"cell": {"a": 7.917, "b": 5.265, "c": 6.558, "beta": 91.28}, "sites": [["Mg", "2a", 0, 0, 0], ["Sn", "2c", 0, 0, 0.5], ["P", "4i", 0.3488, 0, 0.2544], ["O", "4i", 0.2432, 0, 0.0644], ["O", "4i", 0.2499, 0, 0.4537], ["O", "8j", 0.0347, 0.2584, 0.7385]], "relaxed_in": "r²SCAN", "starting_structure": "a calculated one, made by putting other elements into a structure from the Materials Project or the Crystallography Open Database and relaxing it with the learned potential PET-OMat"}, "ground_state": {"method": "r²SCAN", "program": "dft", "energy_above_hull_meV_per_atom": 11, "magnetic_order": "none"}, "notes_on_the_results": {"notes": ["The bands are r²SCAN's, corrected by a fit to HSE06's own levels at 53 k-points. Near the edges the fit misses a point that is left out of it by about 2 meV, on average.", "The bands have a gap of 4.94 eV, against a gap of 3.79 eV in r²SCAN with spin–orbit coupling.", "Within 0.3 eV of their top, the valence bands have maxima at the zone-boundary point k = (0, 0, 0.5) (one valley) and at the zone-boundary point k = (1, 0, 0) (one valley, 0.01 eV lower). Here k is in the reciprocal axes of the conventional cell. Valleys with a barrier of under 15 meV between them count as one.", "The highest power factor is sought among the dopings of 10¹⁷ to 10²¹ per cm³ that give the coefficient the carriers' own sign, and leave the Fermi level within 0.5 eV of the gap. At 900 K it is still rising at one of those limits."]}, "run_times": {"this_property": ["r²SCAN+SOC single point with band energies, 6 runs (12 atoms, 75 k-points): from 8 s (bands at 3 k-points) to 18 s (bands at 102 k-points) on 16 vCPUs (AMD EPYC), summing to 80 s.", "Gaussian-process model of a hybrid's correction to the bands, 3 runs: 1 to 2 s each on 4 vCPUs (Intel Xeon), summing to 5 s.", "HSE06+SOC single point with band energies, 2 runs (12 atoms, 36 k-points, light settings): 44 s (bands at 18 k-points) and 57 s (bands at 22 k-points) on 16 vCPUs (AMD EPYC).", "BoltzTraP2, band interpolation and Boltzmann transport (12 atoms, 7 bands, 291 irreducible k-points): 6 s on 4 vCPUs (Intel Xeon).", "BoltzTraP2, band interpolation and search for valleys (12 atoms, 7 bands, 291 irreducible k-points): 3 s on 4 vCPUs (Intel Xeon).", "Together these used 49 vCPU-minutes."]}}